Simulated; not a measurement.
{"formula": "EuH2P2O7", "space_group": "C2/c", "property": "effective masses", "method": {"name": "r²SCAN without spin–orbit coupling or phonons, as the bare bands' conductivity masses, averaged over each edge's carriers at 300 K", "program": "The DFT code and BoltzTraP2 26.3.1", "known_error": "We have no test on magnets or on bands as narrow as its holes', whose masses depend strongly on the functional, and whose real carriers often hop as small polarons."}, "notes": ["A carrier's mass is the harmonic mean over directions.", "The distance to the next band is the least at one k-point, among the states within 0.1 eV of the edge.", "A density-of-states mass is that of one band with both spins which would hold as many carriers.", "Spin–orbit coupling on its heavy atoms can change the masses markedly.", "The moments are held in their order, which a real crystal may have lost at 300 K. Another order, even of nearly the same energy, can halve or double a heavy mass.", "Values are capped at 50 mₑ. A heavier mass is only rough, and the interpolation's noise can make it far too light.", "r²SCAN puts europium's filled 4f states too high, so the holes here may be theirs where a real crystal's aren't.", "The remaining notes are on the crystal's structure and ground state.", "r²SCAN can make the volume of a compound of divalent Eu 5% too small.", "r²SCAN puts europium's filled 4f states too high, so the real gap may be much wider than r²SCAN's.", "r²SCAN can choose the wrong magnetic order, or give one to a crystal that really has none."], "caution": "Some of these results are doubtful; see the notes after them.", "values": {"electron_mass_mₑ": 0.53, "electron_masses_by_direction_mₑ": {"at 8° from a": 0.51, "at 8° from the normal to the ab plane": 0.52, "along b": 0.55}, "electron_density_of_states_mass_mₑ": 0.33, "effective_density_of_conduction_states_at_300_K_per_cm3": 4.7e+18, "conduction_bottom_at": "Γ", "distance_to_the_next_conduction_band_of_its_spin_eV": 1.32, "distance_to_the_conduction_bottom_of_the_other_spin_eV": 0.18, "hole_mass_mₑ": "over 50", "hole_masses_by_direction_mₑ": {"at 13° from a": "over 50", "along b": "over 50", "at 13° from the normal to the ab plane": "over 50"}, "hole_density_of_states_mass_mₑ": 36, "effective_density_of_valence_states_at_300_K_per_cm3": 5.4e+21, "valence_top_at": "Γ", "distance_to_the_next_valence_band_of_its_spin_eV": 0.0, "distance_to_the_valence_top_of_the_other_spin_eV": "over 3"}, "structure": {"cell": {"a": 7.564, "b": 8.291, "c": 10.245, "beta": 100.81}, "sites": [["Eu", "4a", 0, 0, 0], ["H", "8f", 0.2243, 0.2931, 0.1611], ["P", "8f", 0.161, 0.391, 0.6934], ["O", "4e", 0, 0.5223, 0.25], ["O", "8f", 0.0904, 0.2552, 0.6043], ["O", "8f", 0.2074, 0.1737, 0.1778], ["O", "8f", 0.2425, 0.0259, 0.8622]], "relaxed_in": "r²SCAN", "starting_structure": "a guess, made by putting other elements into another crystal's structure, and relaxing or resizing it with learned potentials"}, "ground_state": {"method": "r²SCAN", "program": "dft", "energy_above_hull_meV_per_atom": 42, "magnetic_order": "ferromagnetic", "kind_of_order_is_decided_in_this_method": false}, "notes_on_the_results": {"notes": ["Holes, whose edge lies at Γ: 410 mₑ at 13° from a, 420 along b and 1100 at 13° from the normal to the ab plane, with a harmonic mean of 520. Their density-of-states mass, that of one band with both spins which would hold as many carriers as all their valleys do, is 36.1 mₑ. Two bands of one spin meet at the edge, to within 5 meV. The other spin's edge lies about 5.47 eV lower.", "The gap of these bands, 0.67 eV, is well under HSE06's, 2.97, so their edges may be other states than the real ones, or have other shapes.", "The interpolation failed our checks on a uniform k-mesh of 192 points, so these masses are from one of 512, with any finer points near the band edges.", "A check of the slopes at some points suggests that the interpolation makes the holes about 12% too heavy.", "The remaining notes are on the crystal's structure and ground state.", "Going by its formulas, the lowest mixture of competing phases holds more trivalent Eu than the crystal does. r²SCAN binds that ion too weakly, and so puts the crystal too low against that mixture.", "The magnetic order is undecided, since the lowest states are too close to rank with confidence.", "The gap depends on the order: in r²SCAN and on the same k-points, another state, with opposed spins and no net moment, has a gap that is 0.08 eV wider."]}, "run_times": {"this_property": ["r²SCAN single point with band energies, 11 runs (24 atoms, 120 k-points, spin-polarised): from 21 s (bands at 1 k-point) to 90 s (bands at 320 k-points) on 16 vCPUs, summing to 10 min.", "BoltzTraP2, band interpolation and Boltzmann transport, 2 runs (24 atoms, 16 bands): 6 s (289 irreducible k-points) and 15 s (630 irreducible k-points) on 4 vCPUs (AMD EPYC).", "Together these used 2.8 vCPU-hours."]}}